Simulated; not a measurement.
{"series": "Ions by the loss of X from Se(iPr)X, in the gas", "what_changes": "the ligand X", "about": "These values are gathered from the members' own records, and the series may have further members that aren't given here. A pair of members is compared in the methods that have both. The methods disagree on it if two put it in opposite orders, each by more than any stated margin, and it's otherwise too close to tell if one is within that margin. Signs are counted likewise. A percentage is null where the mean size is within the margin. Agreement between methods doesn't show that they're right.", "quantities": [{"quantity": "the threshold at 0 K of dissociative attachment, with the electron on what is lost, in eV", "methods_and_checks": ["A threshold is the least energy that an electron has to bring for the parts at rest, with no barrier or resonance calculated, and a negative one means that the step gives out energy. Single points in PySCF, in a triple-zeta basis with diffuse functions (quadruple zeta for CCSD(T)), on ωB97X-D3(BJ) structures, with a shared spin–orbit shift and, unless the value is vertical, zero-point energy. A member may never have been made. Each ion has the lowest form that any start reached. Other isomers weren't searched for, and may lie lower. Thresholds of attachment aren't checked against measurements."], "members": [{"member": "e⁻ + SeH(iPr) → Se(iPr) + H⁻ (X = H)", "ωB97M-V": 2.42, "PBE0-D3(BJ)": 2.55, "r²SCAN-D4": 2.49, "B2GP-PLYP-D3(BJ)": 2.62, "CCSD(T)": 2.5}, {"member": "e⁻ + SeMe(iPr) → Se(iPr) + CH3⁻ (X = Me)", "ωB97M-V": 2.57, "PBE0-D3(BJ)": 2.7, "r²SCAN-D4": 2.59, "B2GP-PLYP-D3(BJ)": 2.62, "CCSD(T)": 2.59}, {"member": "e⁻ + Se(iPr)2 → Se(iPr) + iPr⁻ (X = iPr, isopropyl)", "ωB97M-V": 2.8, "PBE0-D3(BJ)": 2.86, "r²SCAN-D4": 2.74, "B2GP-PLYP-D3(BJ)": 2.85, "CCSD(T)": 2.83}, {"member": "e⁻ + Se(iPr)Cl → Se(iPr) + Cl⁻ (X = Cl)", "ωB97M-V": -0.88, "PBE0-D3(BJ)": -0.77, "r²SCAN-D4": -0.84, "B2GP-PLYP-D3(BJ)": -0.87, "CCSD(T)": -0.85}], "agreement": {"margin": 0.05, "all methods": {"on_each_member's_sign": {"agree": 4, "disagree": 0}, "on_each_pair's_order": {"agree": 5, "disagree": 0, "too_close_to_tell": 1}}, "PBE0-D3(BJ) against ωB97M-V": {"on_each_member's_sign": {"agree": 4, "disagree": 0}, "on_each_pair's_order": {"agree": 6, "disagree": 0}, "mean_difference": 0.108, "mean_absolute_difference_as_percent_of_the_mean_size": 5.0, "mean_absolute_difference_in_changes_between_members_as_percent_of_their_mean_size": 2.1}, "r²SCAN-D4 against ωB97M-V": {"on_each_member's_sign": {"agree": 4, "disagree": 0}, "on_each_pair's_order": {"agree": 6, "disagree": 0}, "mean_difference": 0.0175, "mean_absolute_difference_as_percent_of_the_mean_size": 2.2, "mean_absolute_difference_in_changes_between_members_as_percent_of_their_mean_size": 3.7}, "B2GP-PLYP-D3(BJ) against ωB97M-V": {"on_each_member's_sign": {"agree": 4, "disagree": 0}, "on_each_pair's_order": {"agree": 5, "disagree": 0, "too_close_to_tell": 1}, "mean_difference": 0.0775, "mean_absolute_difference_as_percent_of_the_mean_size": 3.6, "mean_absolute_difference_in_changes_between_members_as_percent_of_their_mean_size": 5.1}, "CCSD(T) against ωB97M-V": {"on_each_member's_sign": {"agree": 4, "disagree": 0}, "on_each_pair's_order": {"agree": 6, "disagree": 0}, "mean_difference": 0.04, "mean_absolute_difference_as_percent_of_the_mean_size": 1.8, "mean_absolute_difference_in_changes_between_members_as_percent_of_their_mean_size": 1.6}}}, {"quantity": "the threshold at 0 K of dissociative ionisation, in eV", "methods_and_checks": ["A threshold is the least energy that an electron has to bring for the parts at rest, with no barrier or resonance calculated, and a negative one means that the step gives out energy. Single points in PySCF, in a triple-zeta basis with diffuse functions (quadruple zeta for CCSD(T)), on ωB97X-D3(BJ) structures, with a shared spin–orbit shift and, unless the value is vertical, zero-point energy. A member may never have been made. Each ion has the lowest form that any start reached. Other isomers weren't searched for, and may lie lower. The check that follows covers only the members that are marked as within it. On 16 measured thresholds of dissociative ionisation (of halomethanes, three hydrides and three carbonyls), ωB97M-V is off by a mean of 0.25 eV (2.1%), which passes the limit of 3% that was set beforehand, as do its trends."], "members": [{"member": "e⁻ + SeH(iPr) → Se(iPr)⁺ + H + 2 e⁻ (X = H)", "ωB97M-V": 11.71, "PBE0-D3(BJ)": 11.59, "r²SCAN-D4": 11.63, "B2GP-PLYP-D3(BJ)": 11.62, "CCSD(T)": 11.78}, {"member": "e⁻ + SeMe(iPr) → Se(iPr)⁺ + CH3 + 2 e⁻ (X = Me)", "ωB97M-V": 11.16, "PBE0-D3(BJ)": 11.08, "r²SCAN-D4": 10.92, "B2GP-PLYP-D3(BJ)": 11.06, "CCSD(T)": 11.2}, {"member": "e⁻ + Se(iPr)2 → Se(iPr)⁺ + iPr + 2 e⁻ (X = iPr, isopropyl)", "ωB97M-V": 11.04, "PBE0-D3(BJ)": 10.91, "r²SCAN-D4": 10.78, "B2GP-PLYP-D3(BJ)": 10.99, "CCSD(T)": 11.16}, {"member": "e⁻ + Se(iPr)Cl → Se(iPr)⁺ + Cl + 2 e⁻ (X = Cl)", "ωB97M-V": 11.24, "PBE0-D3(BJ)": 11.21, "r²SCAN-D4": 11.19, "B2GP-PLYP-D3(BJ)": 11.13, "CCSD(T)": 11.23}], "agreement": {"margin": 0.05, "all methods": {"on_each_member's_sign": {"agree": 4, "disagree": 0}, "on_each_pair's_order": {"agree": 4, "disagree": 0, "too_close_to_tell": 2}}, "PBE0-D3(BJ) against ωB97M-V": {"on_each_member's_sign": {"agree": 4, "disagree": 0}, "on_each_pair's_order": {"agree": 6, "disagree": 0}, "mean_difference": -0.09, "mean_absolute_difference_as_percent_of_the_mean_size": 0.8, "mean_absolute_difference_in_changes_between_members_as_percent_of_their_mean_size": 16.3}, "r²SCAN-D4 against ωB97M-V": {"on_each_member's_sign": {"agree": 4, "disagree": 0}, "on_each_pair's_order": {"agree": 6, "disagree": 0}, "mean_difference": -0.158, "mean_absolute_difference_as_percent_of_the_mean_size": 1.4, "mean_absolute_difference_in_changes_between_members_as_percent_of_their_mean_size": 37.8}, "B2GP-PLYP-D3(BJ) against ωB97M-V": {"on_each_member's_sign": {"agree": 4, "disagree": 0}, "on_each_pair's_order": {"agree": 6, "disagree": 0}, "mean_difference": -0.0875, "mean_absolute_difference_as_percent_of_the_mean_size": 0.8, "mean_absolute_difference_in_changes_between_members_as_percent_of_their_mean_size": 9.1}, "CCSD(T) against ωB97M-V": {"on_each_member's_sign": {"agree": 4, "disagree": 0}, "on_each_pair's_order": {"agree": 4, "disagree": 0, "too_close_to_tell": 2}, "mean_difference": 0.055, "mean_absolute_difference_as_percent_of_the_mean_size": 0.5, "mean_absolute_difference_in_changes_between_members_as_percent_of_their_mean_size": 20.1}}}, {"quantity": "the threshold at 0 K of dissociative attachment, with the electron on what remains, in eV", "methods_and_checks": ["A threshold is the least energy that an electron has to bring for the parts at rest, with no barrier or resonance calculated, and a negative one means that the step gives out energy. Single points in PySCF, in a triple-zeta basis with diffuse functions (quadruple zeta for CCSD(T)), on ωB97X-D3(BJ) structures, with a shared spin–orbit shift and, unless the value is vertical, zero-point energy. A member may never have been made. Each ion has the lowest form that any start reached. Other isomers weren't searched for, and may lie lower. Thresholds of attachment aren't checked against measurements."], "members": [{"member": "e⁻ + SeH(iPr) → Se(iPr)⁻ + H (X = H)", "ωB97M-V": 1.37, "PBE0-D3(BJ)": 1.35, "r²SCAN-D4": 1.35, "B2GP-PLYP-D3(BJ)": 1.32, "CCSD(T)": 1.33}, {"member": "e⁻ + SeMe(iPr) → Se(iPr)⁻ + CH3 (X = Me)", "ωB97M-V": 0.81, "PBE0-D3(BJ)": 0.84, "r²SCAN-D4": 0.64, "B2GP-PLYP-D3(BJ)": 0.76, "CCSD(T)": 0.75}, {"member": "e⁻ + Se(iPr)2 → Se(iPr)⁻ + iPr (X = iPr, isopropyl)", "ωB97M-V": 0.69, "PBE0-D3(BJ)": 0.67, "r²SCAN-D4": 0.49, "B2GP-PLYP-D3(BJ)": 0.69, "CCSD(T)": 0.71}, {"member": "e⁻ + Se(iPr)Cl → Se(iPr)⁻ + Cl (X = Cl)", "ωB97M-V": 0.9, "PBE0-D3(BJ)": 0.96, "r²SCAN-D4": 0.91, "B2GP-PLYP-D3(BJ)": 0.83, "CCSD(T)": 0.78}], "agreement": {"margin": 0.05, "all methods": {"on_each_member's_sign": {"agree": 4, "disagree": 0}, "on_each_pair's_order": {"agree": 4, "disagree": 0, "too_close_to_tell": 2}}, "PBE0-D3(BJ) against ωB97M-V": {"on_each_member's_sign": {"agree": 4, "disagree": 0}, "on_each_pair's_order": {"agree": 6, "disagree": 0}, "mean_difference": 0.0125, "mean_absolute_difference_as_percent_of_the_mean_size": 3.4, "mean_absolute_difference_in_changes_between_members_as_percent_of_their_mean_size": 13.6}, "r²SCAN-D4 against ωB97M-V": {"on_each_member's_sign": {"agree": 4, "disagree": 0}, "on_each_pair's_order": {"agree": 6, "disagree": 0}, "mean_difference": -0.095, "mean_absolute_difference_as_percent_of_the_mean_size": 10.6, "mean_absolute_difference_in_changes_between_members_as_percent_of_their_mean_size": 36.6}, "B2GP-PLYP-D3(BJ) against ωB97M-V": {"on_each_member's_sign": {"agree": 4, "disagree": 0}, "on_each_pair's_order": {"agree": 6, "disagree": 0}, "mean_difference": -0.0425, "mean_absolute_difference_as_percent_of_the_mean_size": 4.5, "mean_absolute_difference_in_changes_between_members_as_percent_of_their_mean_size": 9.9}, "CCSD(T) against ωB97M-V": {"on_each_member's_sign": {"agree": 4, "disagree": 0}, "on_each_pair's_order": {"agree": 4, "disagree": 0, "too_close_to_tell": 2}, "mean_difference": -0.05, "mean_absolute_difference_as_percent_of_the_mean_size": 6.4, "mean_absolute_difference_in_changes_between_members_as_percent_of_their_mean_size": 20.7}}}]}